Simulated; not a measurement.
{"formula": "KNa2RuCl6", "space_group": "R3", "property": "effective masses", "method": {"name": "r²SCAN+rVV10 without spin–orbit coupling or phonons, as the bare bands' conductivity masses, averaged over each edge's carriers at 300 K", "program": "The DFT code and BoltzTraP2 26.3.1"}, "notes": ["A carrier's mass is the harmonic mean over directions.", "The distance to the next band is the least at one k-point, among the states within 0.1 eV of the edge.", "The masses are averaged over magnetic domains.", "The moments are held in their order, which a real crystal may have lost at 300 K. Another order, even of nearly the same energy, can halve or double a heavy mass.", "Values are capped at 50 mₑ. A heavier mass is only rough, and the interpolation's noise can make it far too light.", "The remaining notes are on the crystal's structure and ground state.", "Without a U, the gap in r²SCAN+rVV10 of a compound with moments on an open d shell can be several times too narrow.", "r²SCAN+rVV10 can choose the wrong magnetic order, or give one to a crystal that really has none."], "caution": "Some of these results are doubtful; see the notes after them.", "values": {"electron_mass_mₑ": 47, "electron_masses_by_direction_mₑ": {"in the ab plane": 33, "along c": "over 50"}, "electron_density_of_states_mass_mₑ": 15, "effective_density_of_conduction_states_at_300_K_per_cm3": 1.5e+21, "distance_to_the_next_conduction_band_of_its_spin_eV": 1.26, "hole_mass_mₑ": 8.7, "hole_masses_by_direction_mₑ": {"in the ab plane": 9.9, "along c": 7.0}, "hole_density_of_states_mass_mₑ": 8.8, "effective_density_of_valence_states_at_300_K_per_cm3": 6.6e+20, "distance_to_the_next_valence_band_of_its_spin_eV": 0.01}, "structure": {"cell": {"a": 6.826, "c": 18.563}, "sites": [["K", "3a", 0, 0, 0], ["Na", "3a", 0, 0, 0.1906], ["Na", "3a", 0, 0, 0.7085], ["Ru", "3a", 0, 0, 0.5152], ["Cl", "9b", 0.0465, 0.3745, 0.1088], ["Cl", "9b", 0.0709, 0.6922, 0.2591]], "relaxed_in": "r²SCAN+rVV10", "starting_structure": "a calculated one from the Alexandria database"}, "ground_state": {"method": "r²SCAN+rVV10", "program": "dft", "energy_above_hull_meV_per_atom": 66, "magnetic_order": "antiferromagnetic", "kind_of_order_is_decided_in_this_method": false}, "notes_on_the_results": {"notes": ["Electrons: 33.3 mₑ in the ab plane and 300 along c, with a harmonic mean of 47.3. Their density-of-states mass, with all bands and valleys, is 15.0 mₑ. At the edge's own wavevector, the next band of its spin lies 1.29 eV higher. Among the states within 0.1 eV of the edge, that vertical distance falls to about 1.26 eV.", "The gap of these bands, 0.67 eV, is well under HSE06's, 2.19, so their edges may be other states than the real ones, or have other shapes.", "The magnetic cell is twice as large as the crystal's primitive cell. That folds the bands, so the next band can be the same one, brought from another wavevector.", "The remaining notes are on the crystal's structure and ground state.", "The magnetic order is undecided, since the lowest states are too close to rank with confidence.", "The gap depends on the order: in r²SCAN+rVV10 and on the same k-points, another state, with a net moment of 1.0 μB per formula unit, has a gap that is 0.11 eV narrower.", "In its magnetic order, a distortion strains the crystal by up to 0.8% and shifts atoms by up to 0.03 Å, which is averaged out in the structure that is given.", "The ground state leaves out spin–orbit coupling, which is strong on Ru, and can change or remove the moments, and with them the order and any gap."], "on_the_method": {"known_error": "We have no test on magnets or on bands as narrow as its electrons' and holes', whose masses depend strongly on the functional, and whose real carriers often hop as small polarons."}}, "run_times": {"this_property": ["r²SCAN+rVV10 single point with band energies, 6 runs (20 atoms, 90 k-points, spin-polarised): from 41 s (bands at 1 k-point) to 5.8 min (bands at 320 k-points) on 16 vCPUs (Intel Xeon), summing to 18 min.", "BoltzTraP2, band interpolation and Boltzmann transport (20 atoms, 10 bands, 348 irreducible k-points): 6 s on 4 vCPUs (Intel Xeon).", "Together these used 4.7 vCPU-hours."]}}